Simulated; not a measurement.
{"formula": "YMgSe2", "space_group": "R3m", "property": "Bader charges", "method": {"name": "r²SCAN, with Bader's analysis of the density", "program": "our DFT code", "known_error": "In our tests on over 100 crystals, our DFT code's and VASP's mean charges of an element differed by 0.01 e in the median, and by about 0.3 e at most, in perchlorates, where our DFT code's match a calculation with all the electrons."}, "notes": ["A Bader charge is not an oxidation state: in a salt it's usually smaller, and in an alloy it also counts how the atoms share the space.", "Our own script averages the atoms' charges, and gives any maximum of the density on a bond between two like atoms of a non-metal or metalloid to those atoms.", "Electrons between the atoms, as in an electride, count as an atom's unless the density has a maximum there.", "The remaining notes are on the crystal's structure and ground state.", "r²SCAN can give a metal moments that are too large, or that the real one lacks, and can choose the wrong order."], "caution": "The crystal's structure or ground state is in some doubt; see the notes after the results.", "values": {"mean_charges_e": {"Y": 1.5, "Mg": 1.68, "Se": -1.59}, "mean_basin_volumes_Å3": {"Y": 19.0, "Mg": 6.0, "Se": 32.7}}, "structure": {"cell": {"a": 3.876, "c": 20.822}, "sites": [["Y", "3a", 0, 0, 0], ["Mg", "3a", 0, 0, 0.1678], ["Se", "3a", 0, 0, 0.5745], ["Se", "3a", 0, 0, 0.7576]], "relaxed_in": "r²SCAN", "starting_structure": "a calculated one from the Alexandria database"}, "ground_state": {"method": "r²SCAN", "program": "our DFT code", "energy_above_hull_meV_per_atom": 72, "magnetic_order": "ferromagnetic", "kind_of_order_is_decided_in_this_method": false}, "notes_on_the_results": {"notes": ["The remaining notes are on the crystal's structure and ground state.", "The magnetic order is undecided, since the lowest states are too close to rank with confidence.", "The Y ions lie on a symmetry axis and, by a rough count from the net moment, may have their d level partly filled, and no run started from a Jahn–Teller distortion that alternates from ion to ion. So r²SCAN could have missed a gap that needs such a distortion, or an order of the orbitals or charges."]}, "run_times": {"this_property": ["Our DFT code, r²SCAN single point with Bader charges (4 atoms, 3,136 k-points, spin-polarised): 48 s on 16 vCPUs (Intel Xeon)."]}}